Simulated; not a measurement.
{"formula": "Y2Cu4AlGe3", "space_group": "P-4m2", "property": "optical response and colour of a metal", "method": {"name": "r²SCAN", "program": "dft", "known_error": "In our tests on 21 metals, its reflectance near 633 nm missed the measured one by 4 percentage points in the median, but by 19 to 28 in copper, TiN and AuAl₂, and in an earlier test by 38 in VN."}, "notes": ["The spectrum is that of independent particles, without local fields or spin–orbit coupling. The free electrons' damping isn't calculated, but taken as 0.1 eV. The transitions between bands are smeared by 0.1 eV, and their lifetimes, which would smooth peaks and dips, are left out.", "A reflectance is a flat surface's at normal incidence, and the colour is that of its mirror reflection in daylight. They and ε are means over polarisations. The film is free-standing and has that mean ε, and the sunlight is AM1.5G. The sphere is far smaller than the wavelength, and a value for a range is a mean over photon energy.", "r²SCAN puts the filled d bands of Cu too high, so any transitions from them begin too low, in a true metal by some tenths of an eV.", "The lowest plasmon is taken as the first energy at which ε₁ rises through zero with an ε₂ under 2, or under 5 if that zero is sharp. The strongest peak of energy loss can lie far higher. Over 8 eV ε₁ often grazes zero, so the plasmon can be many eV wide, and another zero could have counted. Its energy hasn't been tested against measurement."], "structure": {"cell": {"a": 4, "c": 10.376}, "sites": [["Y", "2g", 0, 0.5, 0.2412], ["Cu", "1a", 0, 0, 0], ["Cu", "1b", 0.5, 0.5, 0], ["Cu", "2g", 0, 0.5, 0.6384], ["Al", "1c", 0.5, 0.5, 0.5], ["Ge", "1d", 0, 0, 0.5], ["Ge", "2g", 0, 0.5, 0.8661]], "relaxed_in": "r²SCAN", "starting_structure": "a calculated one from the Alexandria database"}, "values": {"unscreened_plasma_energy_of_free_electrons_eV": 4.49, "least_unscreened_plasma_energy_over_polarisations_eV": 3.85, "polarisation_of_plasmon_and_onset": "across c", "lowest_plasmon_eV": 15.64, "interband_onset_eV": null, "reflectance_percent": {"450 nm": 50, "550 nm": 51, "633 nm": 49, "650 nm": 49}, "permittivity_at_633_nm": {"ε1": 3.1, "ε2": 18}, "interband_ε2": {"0.5 eV": 68, "0.75 eV": 34, "1 eV": 25, "1.25 eV": 16, "1.5 eV": 15, "2 eV": 17, "3 eV": 13, "5 eV": 9.0}, "colour_CIELAB": {"L*": 76, "a*": -2, "b*": 0, "C*": 2}, "sunlight_absorbed_by_an_opaque_piece_percent": 44, "daylight_through_a_10_nm_film_percent": 24, "width_of_hyperbolic_range_eV": 0.0, "absorption_of_a_small_sphere_in_water_um2_per_um3": {"400 to 700 nm": 15, "700 to 1350 nm": 7.4}, "mean_interband_ε2_from_800_to_2500_nm": 27}, "ground_state": {"method": "r²SCAN", "program": "dft", "energy_above_hull_meV_per_atom": 16, "magnetic_order": "none"}, "notes_on_the_results": {"notes": ["The free electrons' plasma energy is 4.49 eV (4.8 across c and 3.9 along c). The plasmon is given for light polarised across c, where the crystal conducts best. That polarisation's ε₁ first rises through zero at 1.54 eV, but with an ε₂ of 15 that is too damped to count as a plasmon. The lowest zero that is sharp, or has little loss, is the plasmon at 15.64 eV.", "Up to 8 eV, the mean ε₂ of the transitions between bands has a local peak of 19 at 2.3 eV. For light polarised across c, the ε₂ of the transitions between bands is already over 1 at 0.3 eV, the lowest energy that is looked at, so no onset is given. A clear window, in which it stays under 1 just above the plasmon, is looked for only where the plasmon lies under 5 eV.", "The absorption of a small sphere of it in water has no strong, clear peak between 0.5 and 5 eV, but rises to 59 μm² per μm³ by 5 eV. The sphere's plasmon needs ε₁ near −3.5 and a small ε₂.", "From 2.46 eV to 3.26 eV, ε₁ is negative for one polarisation and positive for another, and that is the widest of several such stretches. But to count as hyperbolic it has to be larger in size than ε₂ in both, and no such range is 0.05 eV wide. Within that stretch it comes nearest at 2.89 eV, where ε is −1.2 + 14i across c and 1.1 + 13i along c."]}, "run_times": {"this_property": ["r²SCAN single point with independent-particle optics (10 atoms, 384 k-points, 192-point k-mesh for the optics, 133 bands, k·p interpolation between the k-points): 69 s on 4 vCPUs (AMD EPYC)."]}}